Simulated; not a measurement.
{"formula": "BaHf(BO3)2", "space_group": "R-3c", "property": "point defect", "of": {"defect": "B vacancy"}, "method": {"name": "HSE06 supercell at one k-point, with the atoms held where r²SCAN left them after a search in PBEsol, and corrected for its size", "program": "VASP 6.6.1, with our DFT code for the band gap and the permittivities, and pydefect 0.10.1 for the correction", "known_error": "This sort of defect wasn't checked systematically, but donors' levels deeper than 0.1 eV were 0.3 eV from measured ones on average, and anion vacancies' 0.5 eV."}, "notes": ["At a charge of −1 or above, the vacancy's holes can bond the anions around it in many ways. So further starting structures brought those anions together, or moved one towards the empty site. The most promising new structures, if any, were also relaxed in r²SCAN, and count where it finds them clearly lower. A still lower one isn't ruled out.", "Only the nearest neighbours are listed, so longer bonds may be left out.", "The remaining notes are on the crystal's structure and ground state.", "The gap in r²SCAN is typically 20 to 30% too narrow, by our tests."], "caution": "Some of these results are doubtful; see the notes after them.", "values": {"host_band_gap_eV": 6.59, "stable_charges": [2, 1, -1, -3], "further_charges_may_be_stable": true, "transition_levels": [{"charges": "+2/+1", "above_valence_band_eV": 1.13, "below_conduction_band_eV": 5.47}, {"charges": "+1/-1", "above_valence_band_eV": 2.28, "below_conduction_band_eV": 4.31}, {"charges": "-1/-3", "above_valence_band_eV": 2.82, "below_conduction_band_eV": 3.77}]}, "structure": {"cell": {"a": 5.155, "c": 33.952}, "sites": [["Ba", "6a", 0, 0, 0.25], ["Hf", "6b", 0, 0, 0], ["B", "12c", 0, 0, 0.1312], ["O", "36f", 0.0334, 0.4593, 0.2971]], "relaxed_in": "r²SCAN", "starting_structure": "a measured one from the Crystallography Open Database"}, "ground_state": {"method": "r²SCAN", "program": "our DFT code", "energy_above_hull_meV_per_atom": 0, "magnetic_order": "none"}, "notes_on_the_results": {"notes": ["Charges from +3 to −3 were calculated, in a supercell of 80 atoms whose images lie 10.3 Å apart. There, at one mean-value k-point, away from Γ, VASP relaxed 39 defect structures with PBEsol, and then, with r²SCAN, the best at each charge that the defect held. A relaxation stops, often at its first step in the second functional, once it is predicted to gain under 4 meV more in the first or 8 meV in the second, and that gain is counted. One that runs out of steps may have up to 50 meV left. The size correction (after Kumagai and Oba) uses a static permittivity of 11.3 to 12.9 by axis. Of two sites it is on the one that is lowest at a charge of −3, by 0.06 eV in PBEsol. Its other charges were started only there, and on another site its levels may differ.", "VASP then ran HSE06 on six of the defect's structures and on the perfect cell, with the atoms held. Those are the states that were stable in r²SCAN or might become so, and the hybrid hasn't tested any other charge. The valence-band top is the perfect cell's highest level, moved by r²SCAN's step from its k-point to the true top, and the gap of 6.6 eV is HSE06's by our DFT code. These values leave out spin–orbit coupling, which narrows the ground state's gap by 0.02 eV.", "As the Fermi level rises through the gap, the defect's charge goes from +2 to +1, then −1, then −3. (+2/+1) lies 1.13 eV above the valence-band top and 5.47 eV below the conduction-band bottom. (+1/−1) lies 2.28 eV above the valence-band top and 4.31 eV below the conduction-band bottom. It takes more than one electron at once, but there the charge 0 lies 0.09 eV higher, so near that a negative U isn't shown. (−1/−3) lies 2.82 eV above the valence-band top and 3.77 eV below the conduction-band bottom. It takes more than one electron at once (negative U), and there the charge −2 lies 0.21 eV higher.", "Counting from the valence-band top, the study from r²SCAN's energies, in the same gap, has (+2/+1) at 1.11 eV; (+1/−1) at 2.16 eV; (−1/−2) at 2.74 eV; (−2/−3) at 2.76 eV.", "At a charge of −3, its 3 nearest O (at first 1.37 Å away) move about 0.35 Å outwards. At a charge of −1, its 3 nearest O (at first 1.37 Å away) move by up to 0.5 Å outwards and 0.3 Å inwards, and two O have formed a bond of 1.47 Å. At a charge of +1, one O atom nearby moves 1.4 Å, into the empty site, and then has 2 O at 1.46 Å. At a charge of +2, with one unpaired electron and 96% of the atoms' spin on three O, one O atom nearby moves 1.5 Å, into the empty site, and then has 2 O at 1.35 Å.", "At a charge of +2, HSE06 leaves a force of 1.1 eV/Å, net of any in the perfect cell, on an atom, so that state might gain up to some tenths of an eV by relaxing.", "HSE06 often makes so wide a gap too narrow, by a few tenths of an eV or, in the widest, by over 2 eV, so levels may lie further from one edge or both than is given, and one just inside the true gap may be missed.", "The remaining notes are on the crystal's structure and ground state.", "The crystal's relaxation began in space group R3c with 20 atoms in the primitive cell, and ended within 0.03 Å of the higher symmetry of space group R-3c."]}, "run_times": {"this_property": ["Our DFT code, r²SCAN single point, 2 runs (20 atoms): 16 s (49 k-points) and 29 s (196 k-points) on 4 vCPUs (Intel Xeon).", "Our DFT code, HSE06 single point with band energies (20 atoms, 25 k-points, bands at 1 k-point): 49 s on 16 vCPUs (AMD EPYC).", "Our DFT code, r²SCAN single point with band energies (20 atoms, 100 k-points, bands at 4 k-points): 16 s on 4 vCPUs (AMD EPYC).", "Our DFT code, r²SCAN DFPT Γ-point phonons, permittivity and Born charges with their ground state (20 atoms, 49 k-points, further k-points of its own for the field's response): 3.3 min on 4 vCPUs (Intel Xeon 6975P-C).", "pydefect, finite-size charge corrections, 45 runs: 1 to 4 s each on 4 vCPUs, summing to 1.8 min.", "Its runs, timed or not, include those on the perfect crystal, and the semilocal search for the defect's structures."]}}